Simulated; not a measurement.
{"formula": "Li5CrBr2Cl6", "space_group": "Cmmm", "property": "magnetic ground state among collinear orders", "method": {"name": "r²SCAN+U (U = 1 eV on Cr)", "program": "dft", "known_error": "On oxides and halides with a U in our tests, it told rightly whether a magnet has a net moment or is an antiferromagnet in 158 of 184, missed measured ordered moments by 0.3 μB on average, and gave an order to 10 of 11 that really have none. Its competing phases and elements may have used any of our builds. Put on one zero, their energies agreed within 0.13 meV per atom in nine of ten, but about one magnetic run in fifty ended in another state."}, "notes": ["The moments are spins alone, and a site's is that within a sphere whose radius is about 0.4 of its atom's shortest bond.", "In our tests on five chlorides and bromides, the gap in r²SCAN with a U was up to 1.5 eV too narrow."], "caution": "Some of these results are doubtful; see the notes after them.", "values": {"magnetic_order": "ferromagnetic", "kind_of_order_is_decided_in_this_method": false, "net_moment_μB_per_formula_unit": 3.0, "magnetisation_T": 0.12, "site_moments_μB": {"Cr": 2.79}, "list_of_orders": [{"order": "spins opposed in none of the Cr–Cr pairs at 6.32 Å and all at 7.36 Å", "energy_meV_per_magnetic_atom": 0.0}, {"order": "parallel spins", "energy_meV_per_magnetic_atom": 0}, {"order": "spins opposed in half of the Cr–Cr pairs at 6.32 Å and all at 7.36 Å", "energy_meV_per_magnetic_atom": 0.2}, {"order": "spins opposed in half of the Cr–Cr pairs at 6.32 Å and none at 7.36 Å", "energy_meV_per_magnetic_atom": 0.3}, {"order": "spins opposed in all of the Cr–Cr pairs at 6.32 Å and all at 7.36 Å", "energy_meV_per_magnetic_atom": 0.5}]}, "structure": {"cell": {"a": 7.479, "b": 10.196, "c": 7.362}, "sites": [["Li", "2a", 0, 0, 0], ["Li", "8m", 0.25, 0.25, 0.2236], ["Cr", "2d", 0, 0, 0.5], ["Br", "4j", 0, 0.2462, 0.5], ["Cl", "4i", 0, 0.249, 0], ["Cl", "8o", 0.2215, 0, 0.2684]], "relaxed_in": "r²SCAN+U (U = 1 eV on Cr)", "starting_structure": "a calculated one, made by putting other elements into a structure from the Materials Project or the Crystallography Open Database and relaxing it with the learned potential PET-OMat"}, "ground_state": {"method": "r²SCAN+U", "program": "dft", "energy_above_hull_meV_per_atom": 12}, "notes_on_the_results": {"notes": ["By their coarse meshes of k-points, the list's energies can be several meV off.", "The lowest orders that were compared lie within 1 meV per magnetic atom of each other, so in this method the crystal would order only below about 10 K, if at all, unless other pairs of spins couple more strongly.", "The magnetic order is undecided, since the lowest states are too close to rank with confidence. One of them has opposed spins and no net moment, and the values are for another.", "This is the lowest state found from seven collinear starts. The list's distances and energies, per Cr, are from rougher runs with fewer k-points, on the structure relaxed from parallel spins. With the full k-points, and relaxed only where that promised a gain, the best other state lies within 0.1 meV per Cr of it. In the rougher runs, an opposed order at +0.2 meV per Cr has a gap in r²SCAN+U that is 0.21 eV wider than parallel spins'. The list leaves out further states, from +0.6 up."]}}